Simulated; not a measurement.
{"formula": "U3Ir3Sb4", "space_group": "I-43d", "property": "a calculation that gave no result", "of": {"calculation": "small strains"}, "method": {"name": "small strains, for the crystal as relaxed in r²SCAN", "program": "The DFT code for the ground state"}, "notes": ["The remaining notes are on the crystal's structure and ground state.", "A partly filled 5f shell has several states in r²SCAN, and a calculation can end in one that is up to 0.1 eV per atom above the lowest, with another gap and another ranking of the magnetic orders. In our tests, r²SCAN's volumes for metals with moments on uranium ran from 4% too small to 7% too large.", "DFT can miss strong correlation in the 5f bands of uranium, so the real states at the Fermi level may be quite different.", "r²SCAN can give a metal moments that are too large, or that the real one lacks, and can choose the wrong order."], "caution": "The crystal's structure or ground state is in some doubt; see the notes after the results.", "structure": {"cell": {"a": 9.683}, "sites": [["U", "12a", 0.375, 0, 0.25], ["Ir", "12b", 0.875, 0, 0.25], ["Sb", "16c", 0.0835, 0.0835, 0.0835]], "relaxed_in": "r²SCAN", "starting_structure": "a calculated one from the Materials Project"}, "ground_state": {"method": "r²SCAN", "program": "dft", "energy_above_hull_meV_per_atom": 0, "magnetic_order": "ferrimagnetic", "kind_of_order_is_decided_in_this_method": false}, "notes_on_the_results": {"notes": ["A strained cell's electrons did not reach self-consistency.", "The remaining notes are on the crystal's structure and ground state.", "The ground state's moments on uranium are the spins alone, without the orbital moments that spin–orbit coupling brings. The real moments on uranium, and their order, may be quite different, and in many such metals they vanish.", "The magnetic order is undecided, since the lowest states are too close to rank with confidence.", "A distortion to a lower symmetry strains the crystal by up to 0.4% and shifts atoms by up to 0.04 Å, which is averaged out in the structure that is given.", "Spin–orbit coupling takes the ground state's density of states at the Fermi level from 0.85 to 0.62 per eV per atom. So large a change may come from a sharp peak, and is then unreliable."]}, "run_times": {"this_calculation": ["r²SCAN relaxation in a fixed cell for the elastic constants, with its SCF unconverged, 10 runs (20 atoms, 7×7×7 k-mesh, spin-polarised): from 25 min to 98 min (1 step) on 16 vCPUs (AMD EPYC), summing to 9.5 h.", "r²SCAN relaxation in a fixed cell for the elastic constants, 2 runs (20 atoms, 7×7×7 k-mesh, spin-polarised, 6 steps): 43 to 49 min each on 16 vCPUs (AMD EPYC).", "Together these used 176 vCPU-hours."]}}